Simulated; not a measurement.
{"formula": "SrCaSi4", "space_group": "P-3m1", "property": "Bader charges", "method": {"name": "r²SCAN, with Bader's analysis of the density", "program": "our DFT code", "known_error": "In our tests on over 100 crystals, our DFT code's and VASP's mean charges of an element differed by 0.01 e in the median, and by about 0.3 e at most, in perchlorates, where our DFT code's match a calculation with all the electrons."}, "notes": ["Sites are numbered by element in the order of the structure's list, and are given only where an element's atoms differ by 0.05 e or more.", "A Bader charge is not an oxidation state: in a salt it's usually smaller, and in an alloy it also counts how the atoms share the space.", "Our own script averages the atoms' charges, and gives any maximum of the density on a bond between two like atoms of a non-metal or metalloid to those atoms.", "Electrons between the atoms, as in an electride, count as an atom's unless the density has a maximum there."], "caution": "The crystal's structure or ground state is in some doubt; see the notes after the results.", "values": {"mean_charges_e": {"Sr": 1.31, "Ca": 1.37, "Si": -0.67}, "charges_of_unlike_sites_e": {"Si1": -0.64, "Si2": -0.7}, "mean_basin_volumes_Å3": {"Sr": 19.7, "Ca": 14.5, "Si": 25.1}}, "structure": {"cell": {"a": 3.929, "c": 10.074}, "sites": [["Sr", "1a", 0, 0, 0], ["Ca", "1b", 0, 0, 0.5], ["Si", "2d", "1/3", "2/3", 0.2183], ["Si", "2d", "1/3", "2/3", 0.7014]], "relaxed_in": "r²SCAN", "starting_structure": "a calculated one from the Materials Project"}, "ground_state": {"method": "r²SCAN", "program": "our DFT code", "energy_above_hull_meV_per_atom": 16, "magnetic_order": "none"}, "notes_on_the_results": {"notes": ["The remaining notes are on the crystal's structure and ground state.", "Learned potentials relaxed some other structures of this formula and put them higher, and DFT didn't calculate them, so one may still be lower."]}, "run_times": {"this_property": ["Our DFT code, r²SCAN single point with Bader charges (6 atoms, 845 k-points): 13 s on 4 vCPUs (Intel Xeon)."]}}